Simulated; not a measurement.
{"material": "amorphous Hf₅₆La₃₀Si₁₄ oxide", "family": "amorphous high-κ oxides", "design": {"base": "Hf", "second": "La", "second_percent": 30, "third": "Si", "third_percent": 14, "fourth": null, "fourth_percent": 0, "nitrogen": 0}, "nominal_atomic_percent": {"Hf": 19.65, "La": 10.53, "O": 64.91, "Si": 4.91}, "method": "One cell of this glass, which learned potentials quenched from the melt and DFT then relaxed. One cell's values scatter about the glass's. Springs kept the hot anions from pairing. So fast a quench leaves more disorder than a real glass has, and the composition may really crystallise or unmix. VASP then calculated the cells in r²SCAN+rVV10 at one k-point, without spin. A cell counts as relaxed if no force is over 0.15 eV/Å. A learned potential proposes how the ions follow a strain or a field, and directions in which it slides are pinned. That can leave one cell's modulus a fifth too high. The moduli are Voigt's averages, an upper bound. Neighbours are counted within 1.32 times the cation's usual distance to its three nearest anions, and their means are over the cations. The mean bond length averages each kind of bond's median. The formation energy is from the elements' crystals and molecules, whose runs had their own cutoff and k-meshes, with no correction. The electrons' responses are plain r²SCAN's. The spectrum is of independent electrons on a finer mesh, with the empty bands raised by HSE06's shift. Tauc's line is fitted where α is 30,000 to 200,000 per cm, and no gap is given where it ends well below the cells' lowest transitions. The index is at 633 nm, from ε∞ in a finite field, with that spectrum's dispersion.", "check_against_measurements": {"summary": "Against measurements on dense films and bulk glasses of oxides and oxynitrides, this method's mean error, and its root-mean-square error in a change, were: density 1% low and 5% (45 cases); Young's modulus 18% low and 21% (29 cases); index 1% high and 3% (34 cases); dielectric constant κ 3% low and 37% (76 cases); Tauc gap 13% low and 23% (31 cases, and 1 with no value). Over amorphous materials of all sorts, they were 1% high and 2% for 50 bond lengths, and 1% high and 13% for 53 coordination numbers. No formation energy or thermal conductivity was compared.", "properties": {"density": {"bar": "met", "least_change_taken_as_resolved": "12%"}, "Young's modulus": {"bar": "missed, with an error in a change of 21% (23% among films), against a bar of 11% and 64% for predicting no change", "least_change_taken_as_resolved": "26%"}, "refractive index": {"bar": "missed, with an error in a change of 4.1% among films, against a bar of 3.5% and 19% for predicting no change", "least_change_taken_as_resolved": "7%"}, "dielectric constant κ": {"bar": "missed, with an error in a change of 37% (45% among films), against a bar of 15% and 90% for predicting no change", "least_change_taken_as_resolved": "57%"}, "Tauc gap": {"bar": "missed, with an error in a change of 23%, against a bar of 9% and 39% for predicting no change", "least_change_taken_as_resolved": "26%"}, "mean bond length": {"bar": "missed, with an error in a change of 2.7% among films, against a bar of 2% and 22% for predicting no change", "least_change_taken_as_resolved": "4%"}, "mean coordination number": {"bar": "missed, with an error in a change of 13% (15% among films), against a bar of 10% and 69% for predicting no change", "least_change_taken_as_resolved": "17%"}}}, "known_limit": "In the comparison with measurements, five of nine films with much La or Zr had a calculated κ of 1.6 to 1.8 times the measured one, though two of LaLuO₃ had a third too little. So a rise in κ that comes from adding either may not be real.", "atoms_in_the_cell": {"Hf": 20, "La": 12, "O": 66, "Si": 4}, "density_g_per_cm3": 7.456, "youngs_modulus_gpa": 123.544, "mean_coordination": 6.25, "mean_bond_length_angstrom": 2.216, "formation_energy_ev_per_atom": -3.686, "static_dielectric_constant": 19.998, "refractive_index": 2.003, "tauc_gap_ev": 5.749, "bulk_modulus_gpa": 116.259, "shear_modulus_gpa": 46.695, "electronic_dielectric_constant": 3.906, "hse06_gap_between_levels_at_gamma_ev": 5.47, "failures": [], "structure_from_the_learned_potential": {"cubic_cell_side_angstrom": 11.308, "positions_angstrom": {"Hf": [[6.748, 3.966, 8.092], [4.482, 2.252, 6.588], [0.903, 6.791, 8.09], [8.852, 8.408, 5.167], [8.423, 2.449, 11.086], [1.673, 1.466, 8.109], [6.834, 4.353, 2.352], [0.258, 8.091, 0.371], [9.43, 8.347, 8.634], [6.443, 10.115, 6.823], [9.065, 1.198, 8.009], [1.175, 1.787, 4.636], [3.393, 7.725, 5.894], [10.567, 2.969, 2.182], [3.474, 11.017, 5.168], [5.2, 1.088, 1.801], [9.242, 6.136, 10.978], [6.417, 5.688, 5.377], [0.32, 10.183, 6.771], [3.986, 6.126, 2.465]], "La": [[0.36, 3.862, 10.163], [3.003, 9.457, 1.842], [0.63, 6.417, 3.494], [11.024, 11.268, 10.472], [3.196, 9.569, 9.235], [7.461, 1.477, 4.397], [6.254, 9.328, 3.263], [4.302, 3.443, 10.462], [6.075, 6.966, 11.084], [6.594, 10.892, 10.334], [9.623, 4.44, 5.526], [10.861, 10.574, 3.157]], "O": [[0.62, 8.527, 2.358], [7.29, 9.163, 0.838], [5.445, 9.692, 8.62], [10.413, 2.012, 0.367], [10.31, 6.528, 9.006], [9.791, 10.323, 1.098], [3.537, 2.492, 1.334], [1.053, 3.822, 0.997], [2.964, 7.345, 3.91], [4.749, 9.353, 5.609], [7.314, 0.157, 7.943], [0.568, 4.742, 7.798], [8.777, 9.064, 3.088], [9.564, 7.735, 1.029], [0.776, 3.713, 5.37], [1.289, 2.23, 2.687], [4.848, 7.893, 1.884], [1.292, 10.838, 8.598], [2.634, 4.602, 2.869], [3.947, 7.616, 10.417], [9.973, 10.574, 8.025], [3.152, 1.813, 4.968], [4.624, 10.913, 0.422], [8.81, 2.209, 6.309], [5.495, 5.471, 3.566], [1.442, 7.477, 9.982], [6.831, 0.186, 2.53], [5.774, 3.732, 6.169], [2.65, 5.189, 10.15], [1.911, 5.98, 6.151], [10.386, 1.659, 3.727], [7.173, 7.434, 4.663], [9.341, 4.193, 10.609], [8.06, 8.66, 7.093], [10.402, 9.813, 5.23], [2.665, 7.791, 7.797], [4.881, 6.536, 6.269], [7.793, 5.262, 6.874], [1.673, 11.178, 3.986], [6.005, 4.979, 9.563], [8.04, 2.754, 8.971], [10.974, 1.866, 8.732], [2.209, 2.232, 9.824], [2.169, 9.583, 5.966], [6.37, 1.879, 0.139], [8.075, 7.486, 9.893], [10.554, 4.632, 3.216], [3.336, 0.578, 7.275], [5.907, 2.646, 2.933], [4.277, 10.958, 3.238], [8.711, 0.637, 10.2], [5.027, 5.075, 1.039], [10.11, 6.837, 5.015], [11.161, 6.096, 0.236], [8.467, 3.037, 1.807], [1.566, 9.786, 0.096], [10.477, 9.008, 10.201], [2.366, 6.901, 1.038], [7.701, 5.669, 0.98], [11.14, 8.248, 7.33], [5.209, 2.566, 8.441], [2.658, 3.323, 7.143], [7.753, 4.399, 4.163], [0.569, 0.888, 6.342], [7.538, 10.289, 5.098], [5.489, 0.649, 5.787]], "Si": [[1.605, 4.423, 6.567], [2.272, 3.309, 1.942], [8.788, 9.089, 1.435], [2.678, 6.674, 10.747]]}}, "structure_relaxed_by_dft": {"cubic_cell_side_angstrom": 11.257, "positions_angstrom": {"Hf": [[6.726, 3.942, 8.05], [4.479, 2.243, 6.544], [0.908, 6.754, 8.065], [8.825, 8.379, 5.137], [8.379, 2.422, 11.044], [1.67, 1.467, 8.066], [6.791, 4.338, 2.343], [0.235, 8.075, 0.373], [9.383, 8.305, 8.584], [6.417, 10.066, 6.779], [9.015, 1.19, 7.975], [1.156, 1.777, 4.612], [3.377, 7.685, 5.88], [10.512, 2.954, 2.162], [3.463, 10.968, 5.152], [5.169, 1.076, 1.789], [9.203, 6.109, 10.924], [6.4, 5.672, 5.36], [0.321, 10.131, 6.745], [3.966, 6.095, 2.465]], "La": [[0.35, 3.854, 10.111], [2.977, 9.404, 1.837], [0.622, 6.365, 3.421], [10.981, 11.225, 10.413], [3.194, 9.558, 9.207], [7.475, 1.492, 4.342], [6.221, 9.289, 3.262], [4.288, 3.415, 10.409], [6.036, 6.941, 11.019], [6.552, 10.834, 10.278], [9.593, 4.438, 5.525], [10.809, 10.535, 3.13]], "O": [[0.612, 8.506, 2.354], [7.237, 9.118, 0.816], [5.436, 9.62, 8.584], [10.367, 1.981, 0.364], [10.272, 6.474, 8.989], [9.751, 10.267, 1.077], [3.519, 2.471, 1.324], [1.039, 3.822, 1.016], [2.949, 7.315, 3.893], [4.747, 9.309, 5.559], [7.265, 0.174, 7.9], [0.538, 4.712, 7.729], [8.731, 9.022, 3.071], [9.506, 7.691, 1.026], [0.799, 3.705, 5.309], [1.276, 2.181, 2.66], [4.837, 7.847, 1.881], [1.283, 10.789, 8.553], [2.626, 4.558, 2.896], [3.905, 7.599, 10.399], [9.919, 10.519, 7.988], [3.133, 1.81, 4.952], [4.574, 10.872, 0.373], [8.757, 2.22, 6.286], [5.477, 5.45, 3.556], [1.405, 7.448, 9.951], [6.824, 0.184, 2.469], [5.751, 3.73, 6.129], [2.622, 5.166, 10.084], [1.934, 5.96, 6.125], [10.329, 1.647, 3.722], [7.139, 7.412, 4.633], [9.306, 4.163, 10.596], [8.019, 8.626, 7.048], [10.362, 9.779, 5.197], [2.66, 7.755, 7.789], [4.882, 6.525, 6.276], [7.77, 5.261, 6.863], [1.677, 11.104, 3.972], [5.979, 4.957, 9.517], [8.03, 2.756, 8.944], [10.928, 1.87, 8.679], [2.194, 2.223, 9.787], [2.174, 9.533, 5.972], [6.322, 1.904, 0.124], [8.031, 7.461, 9.838], [10.48, 4.598, 3.215], [3.333, 0.559, 7.242], [5.862, 2.628, 2.92], [4.272, 10.924, 3.204], [8.662, 0.62, 10.144], [4.98, 5.042, 1.028], [10.08, 6.803, 4.995], [11.112, 6.063, 0.271], [8.417, 3.001, 1.819], [1.547, 9.759, 0.094], [10.409, 8.969, 10.148], [2.344, 6.849, 1.058], [7.651, 5.634, 0.971], [11.09, 8.203, 7.302], [5.205, 2.533, 8.399], [2.661, 3.313, 7.118], [7.723, 4.368, 4.154], [0.565, 0.889, 6.32], [7.53, 10.258, 5.07], [5.477, 0.643, 5.748]], "Si": [[1.61, 4.406, 6.524], [2.257, 3.283, 1.946], [8.73, 9.049, 1.421], [2.639, 6.643, 10.709]]}}, "run_times": ["melt and quench on the learned potential PET-MAD-S 1.6 (with VASP's single points, to correct its pressure), 6 runs (97 to 102 atoms): 4,746 to 8,978 s each on 4 vCPUs (Intel Xeon).", "r²SCAN+rVV10 relaxation in VASP, 6 runs (97 to 102 atoms): 597 to 1,633 s each on 16 vCPUs (AMD EPYC, Intel Xeon).", "r²SCAN response to a field in VASP, 4 runs (97 to 102 atoms): 1,773 to 4,221 s each on 16 vCPUs (AMD EPYC, Intel Xeon).", "r²SCAN+rVV10 force constants in VASP, 4 runs (97 to 102 atoms): 975 to 2,017 s each on 16 vCPUs (AMD EPYC).", "r²SCAN+rVV10 elastic constants in VASP, 6 runs (97 to 102 atoms): 1,821 to 9,295 s each on 16 vCPUs (AMD EPYC, Intel Xeon).", "HSE06 levels in VASP, 4 runs (97 to 102 atoms): 374 to 515 s each on 16 vCPUs (AMD EPYC, Intel Xeon).", "r²SCAN optical spectrum in VASP, 4 runs (97 to 102 atoms): 1,276 to 1,718 s each on 16 vCPUs (AMD EPYC)."]}